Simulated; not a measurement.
{"formula": "Fe13Ir3", "space_group": "Amm2", "property": "Bader charges", "method": {"name": "r²SCAN, with Bader's analysis of the density", "program": "our DFT code", "known_error": "In our tests on over 100 crystals, our DFT code's and VASP's mean charges of an element differed by 0.01 e in the median, and by about 0.3 e at most, in perchlorates, where our DFT code's match a calculation with all the electrons."}, "notes": ["Sites are numbered by element in the order of the structure's list, and are given only where an element's atoms differ by 0.05 e or more.", "A Bader charge is not an oxidation state: in a salt it's usually smaller, and in an alloy it also counts how the atoms share the space.", "Our own script averages the atoms' charges, and gives any maximum of the density on a bond between two like atoms of a non-metal or metalloid to those atoms.", "Electrons between the atoms, as in an electride, count as an atom's unless the density has a maximum there.", "The values leave out spin–orbit coupling.", "The remaining notes are on the crystal's structure and ground state.", "r²SCAN puts the magnetic metals Cr, Fe and Co too low in energy beside many of their compounds, so one that has been made can seem unstable, most of all where that element is among its competing phases.", "The magnetic orders were compared without spin–orbit coupling, which is strong on Ir, and can change which is lowest.", "r²SCAN can give a metal moments that are too large, or that the real one lacks, and can choose the wrong order."], "caution": "The crystal's structure or ground state is in some doubt; see the notes after the results.", "values": {"mean_charges_e": {"Fe": 0.22, "Ir": -0.95}, "charges_of_unlike_sites_e": {"Fe1": 0.16, "Fe2": 0.32, "Fe3": 0.22, "Fe4": 0.06, "Fe5": 0.22, "Fe6": 0.33, "Fe7": 0.23}, "mean_basin_volumes_Å3": {"Fe": 11.2, "Ir": 17.6}}, "structure": {"cell": {"a": 5.813, "b": 8.253, "c": 8.285}, "sites": [["Fe", "2a", 0, 0, -0.0006], ["Fe", "2a", 0, 0, 0.4904], ["Fe", "2b", 0.5, 0, 0], ["Fe", "4c", 0.2469, 0, 0.2401], ["Fe", "4d", 0, 0.2435, 0.2443], ["Fe", "4e", 0.5, 0.2459, 0.2429], ["Fe", "8f", 0.2473, 0.2479, 0.9938], ["Ir", "2b", 0.5, 0, 0.4835], ["Ir", "4c", 0.2469, 0, 0.748]], "relaxed_in": "r²SCAN", "starting_structure": "a calculated one from the Alexandria database"}, "ground_state": {"method": "r²SCAN", "program": "our DFT code", "energy_above_hull_meV_per_atom": 31, "magnetic_order": "ferromagnetic"}, "notes_on_the_results": {"notes": ["The remaining notes are on the crystal's structure and ground state.", "The crystal lies 31 meV per atom above another structure of this formula, one built by analogy in space group P4/mmm."]}, "run_times": {"this_property": ["Our DFT code, r²SCAN single point with Bader charges (16 atoms, 432 k-points, spin-polarised): 1.8 min on 16 vCPUs (AMD EPYC)."]}}